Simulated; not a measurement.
{"property": "migration barrier of a dopant or an impurity", "host": "Nb", "host_structure": "bcc", "guest": "Mo", "defect": "Mo on a site of Nb, paired with a vacancy of Nb", "definition": "The highest point of the lowest path that was found on which the guest can travel without end in at least one direction, counted from the defect's lowest form (a form is a relaxed local minimum). As for diffusion in equilibrium, the path needn't pass through that form, though a guest that starts there has to get out of it first. Only paths on which the vacancy stays within 4.7 Å of the guest's site count, so the path has any way that the vacancy needs round the guest as well as their exchange. It leaves out the energy to form the vacancy.", "method": "Plane-wave PAW DFT in our DFT code, on the host's r²SCAN lattice, with the supercell fixed and all atoms free. Forms were relaxed from many starts and joined by climbing-image elastic bands, in r²SCAN at 420 eV, in 128 sites with 2×2×2 k-points. In all it took 8 relaxations and 9 bands in r²SCAN. r²SCAN's barrier is from single points on the deciding structures, at 520 eV with 4×4×4 k-points. It has no spin polarisation. There is no zero-point, thermal, spin–orbit or added dispersion term.", "known_errors": "r²SCAN missed 10 measured activation energies of solutes in Cu and Al by 0.23 eV on average (at worst 0.56 too low). No other host was checked. The search can miss a lower form or path. A second one, with other random starts and twice the effort, moved 3 of 97 barriers by over 0.1 eV. VASP, on the same structures, came within 0.02 eV of 18 r²SCAN barriers of closed-shell defects in hosts with a gap, on average, and 0.11 at worst.", "migration_barrier_eV": {"r2SCAN": 1.19}, "r2SCAN_barrier_is_for_travel": "in all three dimensions", "highest_hop_in_which_the_guest_moves": {"top_over_the_lowest_form_eV": {"r2SCAN": 1.19}, "top_over_its_own_lower_end_in_r2SCAN_as_relaxed_eV": 0.9}, "diffusion_by_thermal_vacancies": {"about": "The activation energy is the formation energy, less the binding (positive if they attract), plus the migration barrier, all in r²SCAN.", "r2SCAN_vacancy_formation_eV": 2.82, "r2SCAN_binding_of_the_lowest_pair_eV": 0.1, "r2SCAN_activation_energy_eV": 3.92}, "directions": {"about": "These are r²SCAN's as relaxed, and those by extent count from form A. Directions and planes are in the conventional cell, and stand for their equivalents, which together may span more dimensions than one path does. All but the lowest had a lighter search, and so are upper bounds.", "r2SCAN_barriers_by_extent_of_travel_eV": {"in all three dimensions": 1.19}}, "path": {"about": "Structures and energies here are r²SCAN's as relaxed, before the final single points, and energies count from form A. A letter stands for all of a form's copies by symmetry, and a hop may be taken either way. Up to five of the lowest forms are listed, with those on the path. Other atoms than those named may lie well off their sites.", "forms": {"A": {"r2SCAN_energy_eV": 0.0, "is": "Mo on a site of Nb, with a site of Nb empty 3.3 Å from its own. Nearest to the guest are 8 Nb at 2.78 to 2.80 Å and 5 Nb at 3.27 to 3.30 Å."}, "B": {"r2SCAN_energy_eV": 0.14, "is": "Mo on a site of Nb, with a site of Nb empty 4.7 Å from its own. Nearest to the guest are 8 Nb at 2.80 to 2.83 Å and 6 Nb at 3.29 to 3.33 Å."}, "C": {"r2SCAN_energy_eV": 0.29, "is": "Mo on a site of Nb, with a site of Nb empty 2.9 Å from its own. Nearest to the guest are 7 Nb at 2.76 to 2.90 Å and 6 Nb at 3.22 to 3.30 Å."}}, "hops": [{"hop": 1, "between": ["C", "A"], "largest_moves": "Nb by 2.5 Å", "r2SCAN_energies_along_it_eV": [0.29, 0.32, 0.45, 0.59, 0.44, 0.1, 0.02, 0.0]}, {"hop": 2, "between": ["C", "C"], "largest_moves": "Mo by 3.0 Å", "r2SCAN_energies_along_it_eV": [0.29, 0.33, 0.5, 1.05, 1.19, 1.04, 0.5, 0.33, 0.29], "is_the_highest": true}], "a_sequence_of_hops_that_repeats": [1, 2, 1], "at_the_highest_saddle": "Nearest to the guest are 6 Nb at 2.77 Å."}, "r2SCAN_as_relaxed_by_sites_in_the_supercell_eV": {"128": 1.19}, "structures": {"about": "The cells are the host's r²SCAN ones. The atoms are those within 4.5 Å of the guest, in Å from it, as r²SCAN relaxed them. The saddle needn't lie beside the lowest form.", "space_group": "Im-3m (229)", "conventional_cell_ang": [[3.303, 0.0, 0.0], [0.0, 3.303, 0.0], [0.0, 0.0, 3.303]], "supercell_ang": [[0.0, 13.213, 0.0], [13.213, 0.0, 0.0], [0.0, 0.0, -13.213]], "lowest_form": ["Mo 0.00 0.00 0.00", "Nb -1.55 -1.63 1.63", "Nb -1.55 1.63 -1.63", "Nb -1.55 1.63 1.63", "Nb -1.55 -1.63 -1.63", "Nb 1.74 -1.54 1.55", "Nb 1.74 1.54 -1.55", "Nb 1.74 -1.55 -1.55", "Nb 1.74 1.55 1.55", "Nb -3.27 0.00 0.00", "Nb 0.06 0.00 3.29", "Nb 0.06 3.29 0.00", "Nb 0.06 -3.30 0.00", "Nb 0.06 0.00 -3.30"], "highest_saddle": ["Mo 0.00 0.00 0.00", "Nb 0.82 0.82 2.52", "Nb -2.52 0.82 -0.82", "Nb 0.82 -2.52 -0.82", "Nb -0.81 -0.81 -2.52", "Nb 2.52 -0.81 0.81", "Nb -0.81 2.52 0.81", "Nb -2.39 -2.39 -0.85", "Nb -2.39 0.85 2.39", "Nb 0.85 -2.39 2.39", "Nb 2.39 2.39 0.85", "Nb 2.39 -0.85 -2.39", "Nb -0.85 2.39 -2.39", "Nb -2.30 -2.30 2.30", "Nb 2.30 2.30 -2.30", "Nb -0.77 -4.14 0.77", "Nb -4.14 -0.77 0.77", "Nb -0.77 -0.77 4.14", "Nb 4.14 0.77 -0.77", "Nb 0.77 0.77 -4.14", "Nb 0.77 4.14 -0.77"]}, "warnings_in_any_run_including_those_set_aside": {"cutoff_below_recommended": "The cutoff of 420 eV is below the recommended 500 eV."}, "run_times": ["a stretch of the search, which is many r²SCAN relaxations and elastic bands, in our DFT code, 2 runs (127 atoms): 2,842 to 6,116 s each on 32 vCPUs (AMD EPYC).", "r²SCAN single point, at the higher cutoff and on the finer mesh, in our DFT code, 4 runs (127 atoms): 454 to 545 s each on 16 vCPUs (AMD EPYC).", "r²SCAN relaxation and single point of a cell without the pair, in our DFT code, 3 runs (127 to 128 atoms): 537 to 763 s each on 16 vCPUs (AMD EPYC)."]}